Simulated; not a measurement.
{"title": "Bi dissolved in TaC", "series": ["Bi in conducting carbides, on a metal's site", "Bi in conducting carbides, on a non-metal's site", "Guests in TaC, on the C site", "Guests in TaC, on the Ta site"], "method": "Plane-wave PAW DFT in our DFT code, in a neutral periodic cell of the ideal crystal, of fixed size, at 0 K, with no zero-point energy or spin–orbit coupling. The learned potential PET-OMat-S 1.0 proposed starting structures, and gives none of the values. r²SCAN relaxed them with quicker settings: a 2×2×2 k-mesh, a smearing of 0.2 eV, coarser grids, larger cores for a host's late metals, and plane waves that fade out around 390 eV. r²SCAN's energies are single points at those structures, on a 5×5×5 mesh (interpolated from a coarser one) with that cutoff at 390 eV and a search for lower electronic and magnetic states, and are extrapolated from a smearing of 0.1 eV to none. PBEsol, RPBE and optB86b-vdW gave single points on the coarse mesh, with spin only where r²SCAN has moments and with those structures stretched to each one's own lattice, and take r²SCAN's correction for the mesh. Tantalum has 13 valence electrons.", "definitions": "A solution energy is that of putting one guest atom in the crystal, and is positive where that costs energy. The guest comes from rhombohedral Bi. A removed host atom goes to a reservoir at either of two limits. Each is where the host meets that pure element (body-centred cubic Ta; diamond) or, if that comes first, where the other element's vacancies cost nothing. Each method has its own limits, which are named as in r²SCAN. These are outer bounds, which ignore antisites, the host's other compounds and any that the guest would form. A relaxation volume is by how much the defect would swell a free crystal, from the cell's pressure. The strain energy is roughly what that swelling would take off the solution energy, and hasn't been taken off. A route's highest saddle includes the making of any vacancy, and so is its activation energy in equilibrium, along its easiest direction. Routes and sites that aren't listed aren't compared, and may be lower.", "known_errors": "These solution energies haven't been checked against measurements. In compounds, activation energies were on average 51% off the measured ones, and 9 of 10 were too high. That misses our mark for the values. In tests, a final mesh 1.6 times as dense moved 9 solution energies by 0.03 eV on average (0.9% of their size, and 0.06 eV at most). Cells of twice the size moved 15 solution energies by 0.05 eV on average (1.4% of their size, and 0.19 eV at most). VASP in our DFT code's place moved 9 solution energies by 0.01 eV on average (0.3% of their size, and 0.03 eV at most).", "doubts": ["Some of these results are doubtful; see the notes after them."], "host": {"name": "TaC", "structure": "rock salt", "space_group": "Fm-3m (225)", "r²SCAN lattice constants, Å": [4.462, 4.462, 4.462], "r²SCAN bulk modulus, GPa": 336, "supercell": "128 sites, at least 12.62 Å from their images", "formation energy, eV per atom": {"r²SCAN": -0.74, "PBEsol": -0.68, "RPBE": -0.65, "optB86b-vdW": -0.7}, "r²SCAN mean Bader charges, e": {"Ta": 2.01, "C": -2.01}, "r²SCAN chemical potentials, in eV from the pure elements'": {"Ta-rich (where C vacancies cost nothing)": {"Ta": -0.85, "C": -0.63}, "C-rich": {"Ta": -1.48, "C": 0.0}}}, "sites": {"on the Ta site": {"solution energy, eV": {"against pure Ta": {"r²SCAN": 8.03, "PBEsol": 7.8, "RPBE": 7.65, "optB86b-vdW": 7.74}, "Ta-rich (where C vacancies cost nothing)": {"r²SCAN": 7.18, "PBEsol": 6.86, "RPBE": 6.76, "optB86b-vdW": 6.94}, "C-rich": {"r²SCAN": 6.55, "PBEsol": 6.43, "RPBE": 6.34, "optB86b-vdW": 6.34}}, "agreement": "r²SCAN, PBEsol, RPBE and optB86b-vdW put its value against pure Ta from 7.65 to 8.03 eV, a spread of 5% of r²SCAN's value.", "in r²SCAN": {"guest's nearest atoms' distances, Å": {"C": [2.33, 2.33, 2.33, 2.33, 2.33, 2.33]}, "guest's Bader charge, e": 1.49, "guest's Bader volume, Å³": 13.9, "guest's moment, μB": 0.0, "relaxation volume, Å³": 10.2, "those distances in the perfect crystal, Å": {"C": [2.23, 2.23, 2.23, 2.23, 2.23, 2.23]}, "guest's distance from the site, Å": 0.0, "largest move of a host atom, Å": 0.1, "strain energy of the fixed cell, eV": 0.08, "atoms around the guest (x y z from it, Å)": "C 0.00 -2.33 0.00; C -2.33 0.00 0.00; C 0.00 2.33 0.00; C 2.33 0.00 0.00; C 0.00 0.00 2.33; C 0.00 0.00 -2.33; Ta -2.28 -2.28 0.01; Ta -0.01 2.28 2.28; Ta 2.28 2.28 -0.01; Ta 2.28 -0.01 2.28; Ta 0.01 -2.28 -2.28; Ta -2.28 0.01 -2.28; Ta -2.28 0.00 2.28; Ta -2.28 2.28 0.00; Ta 0.00 -2.28 2.28; Ta 2.28 -2.28 0.00; Ta 0.00 2.28 -2.28; Ta 2.28 0.00 -2.28"}}, "on the C site": {"solution energy, eV": {"against pure C": {"r²SCAN": 10.63, "PBEsol": 10.18, "RPBE": 10.3, "optB86b-vdW": 10.22}, "Ta-rich (where C vacancies cost nothing)": {"r²SCAN": 10.0, "PBEsol": 9.76, "RPBE": 9.89, "optB86b-vdW": 9.63}, "C-rich": {"r²SCAN": 10.63, "PBEsol": 10.18, "RPBE": 10.3, "optB86b-vdW": 10.22}}, "agreement": "r²SCAN, PBEsol, RPBE and optB86b-vdW put its value against pure C from 10.18 to 10.63 eV, a spread of 4% of r²SCAN's value.", "in r²SCAN": {"guest's nearest atoms' distances, Å": {"Ta": [2.56, 2.56, 2.56, 2.56, 2.56, 2.56], "C": [3.17, 3.17, 3.17, 3.17, 3.17, 3.17, 3.17, 3.17, 3.18, 3.18, 3.18, 3.18]}, "guest's Bader charge, e": -0.76, "guest's Bader volume, Å³": 19.6, "guest's moment, μB": 0.0, "relaxation volume, Å³": 23.5, "those distances in the perfect crystal, Å": {"Ta": [2.23, 2.23, 2.23, 2.23, 2.23, 2.23]}, "guest's distance from the site, Å": 0.0, "largest move of a host atom, Å": 0.33, "strain energy of the fixed cell, eV": 0.41, "atoms around the guest (x y z from it, Å)": "Ta 0.00 0.00 -2.56; Ta -2.56 0.00 0.00; Ta 0.00 0.00 2.56; Ta 0.00 -2.56 0.00; Ta 0.00 2.56 0.00; Ta 2.56 0.00 0.00; C 0.00 -2.24 2.24; C -2.24 0.00 2.24; C -2.24 2.24 0.00; C 0.00 2.24 -2.24; C 2.24 0.00 -2.24; C 2.25 -2.24 0.00; C -2.24 -2.25 0.00; C -2.24 0.00 -2.25; C 0.00 -2.24 -2.25; C 2.25 2.25 0.00; C 0.00 2.25 2.25; C 2.25 0.00 2.25"}}}, "compared": {"Ta-rich (where C vacancies cost nothing)": {"lowest of these sites": {"r²SCAN": "Ta site", "PBEsol": "Ta site", "RPBE": "Ta site", "optB86b-vdW": "Ta site"}, "each route's highest saddle over the guest on its lowest site, eV": {"by Ta vacancies": {"r²SCAN": 7.42, "PBEsol": 8.3, "RPBE": 7.12, "optB86b-vdW": 7.96}, "by C vacancies": {"r²SCAN": 6.3, "PBEsol": 6.48, "RPBE": 6.35, "optB86b-vdW": 6.16}}, "lowest of these routes": {"r²SCAN": "by C vacancies", "PBEsol": "by C vacancies", "RPBE": "by C vacancies", "optB86b-vdW": "by C vacancies"}}, "C-rich": {"lowest of these sites": {"r²SCAN": "Ta site", "PBEsol": "Ta site", "RPBE": "Ta site", "optB86b-vdW": "Ta site"}, "each route's highest saddle over the guest on its lowest site, eV": {"by Ta vacancies": {"r²SCAN": 6.79, "PBEsol": 7.87, "RPBE": 6.7, "optB86b-vdW": 7.36}, "by C vacancies": {"r²SCAN": 8.19, "PBEsol": 7.76, "RPBE": 7.6, "optB86b-vdW": 7.95}}, "lowest of these routes": {"r²SCAN": "by Ta vacancies", "PBEsol": "by C vacancies", "RPBE": "by Ta vacancies", "optB86b-vdW": "by Ta vacancies"}}}, "notes_on_the_results": {"doubts": ["In r²SCAN the guest and a vacancy on the C sites still attract by 0.23 eV when 5.46 Å apart. If that comes from the cell's size, that site's solution, binding and activation energies are off by up to as much.", "The route by Ta vacancies has doubts, which its own record lists.", "The route by C vacancies has doubts, which its own record lists."]}, "run_times": ["r²SCAN relaxation of the perfect supercell, in our DFT code (128 atoms): 65 s on 16 vCPUs (AMD EPYC).", "r²SCAN single points at the full cutoff, on the fine mesh with a search for lower electronic states, and on the coarse mesh, in our DFT code (128 atoms): 639 s on 16 vCPUs (AMD EPYC).", "single points in PBEsol, RPBE, optB86b-vdW, in our DFT code (128 atoms): 100 s on 8 vCPUs (AMD EPYC).", "relaxations of a reference crystal or molecule in each functional, in our DFT code, 8 runs (1 to 8 atoms): 4 to 50 s each on 8 vCPUs (AMD EPYC, Intel Xeon 6975P-C).", "a search for single sites' forms with the learned potential PET-OMat-S 1.0, which only proposes structures, 2 runs (128 atoms): 62 to 67 s each on 4 vCPUs (AMD EPYC).", "r²SCAN relaxations of one site, in our DFT code, 2 runs (128 atoms): 107 to 113 s each on 8 vCPUs (AMD EPYC 9755).", "r²SCAN single points at the full cutoff, on the fine mesh with a search for lower electronic states, and on the coarse mesh, in our DFT code, 2 runs (128 atoms): 29 to 36 s each on one H100.", "single points in PBEsol, RPBE, optB86b-vdW, in our DFT code, 2 runs (128 atoms): 12 to 17 s each on one H100."]}